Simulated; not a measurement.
{"material": "amorphous SiO₂/largely crystalline HfO₂ with an oxide layer of 50% Lu and 50% Yb", "family": "dipole layers between amorphous silica and largely crystalline hafnia", "design": {"dopant": "Lu", "codopant": "Yb", "share": 50}, "added_cations_1e14_per_cm2": {"Lu": 3.63, "Yb": 3.63}, "method": "Learned potentials made this structure. NEP89 quenched the two films, and PET-MAD relaxed them, and then, with every mass set to 25 u, melted the middle of the stack at 5000 K, held it at 3200 K for 4.5 ps, cooled it to 1400 K in 9 ps and then to 100 K, and relaxed it. r²SCAN in VASP at 420 eV (PAW, Γ point, dipole correction) then relaxed it for up to 12 steps, towards 0.12 eV/Å. Atoms tagged 0 stayed where the potentials put them, and those tagged 2 moved as one body. A threshold shift is the vacuum step of a blank, which is the same stack with a layer of HfO₂, less this stack's. The learned potential is poor for open 4f shells, so it melted Lu in place of Yb, and only the DFT relaxation tells the two apart. There Yb is trivalent, with its 4f electrons held in the core, so their levels are left out of the gap. Our DFT code has no PAW file of Eu, Gd or Yb with 4f in the core, so VASP calculated these cells. The undoped ones are our DFT code's.", "check_against_measurements": "This method missed its check: for six elements, differences between mean shifts were 0.32 V off, where 0.25 was allowed and predicting no change gives 0.44. That supports a large change's direction, and not its size. The other quantities are unchecked. No measured shift was compared for Lu. No measured shift was compared for Yb.", "limits": "There is no silicon channel, gate metal or fixed charge, and the layer was put at the interface by hand. The potentials have no explicit long-range electrostatics. PET-MAD's energies favour large dipoles more than r²SCAN's do, so it probably exaggerates differences between layers. The slab's free faces can set its gap. The melt's height is fixed by an assumed volume for each oxide, which the added thickness mostly repeats.", "note": "This is one small glass. Its step scatters from glass to glass by 0.6 to 1.2 V, depending on the layer, so only the mean of many is a prediction. A state's shares are of its weight inside VASP's PAW spheres, and another division would give other shares.", "zero_of_the_shifts": "The blank only adds HfO₂ to HfO₂, which should shift nothing, yet its vacuum step lies 0.26 ± 0.05 V from that of the stack with no layer, for an unknown cause. So the zero of these shifts is unsure by about that much, and those from the blank were mostly more negative than the measured ones.", "threshold_shift_of_all_cells_V": {"mean": -0.288, "standard_error": 0.083, "cells": 128, "mean_from_the_stack_with_no_layer": -0.023}, "r2SCAN": {"vacuum_step_hafnia_less_silica_eV": -2.601, "slab_gap_eV": 3.398, "highest_filled_state_shares": {"O": 0.98, "Si": 0.01, "Hf": 0.0, "Yb": 0.01, "Lu": 0.0}, "lowest_empty_state_shares": {"O": 0.14, "Si": 0.0, "Hf": 0.78, "Yb": 0.03, "Lu": 0.05}, "threshold_shift_V": 1.626, "largest_force_left_eV_per_angstrom": 0.276, "dopants": {"Lu": {"effective_coordination_number": 5.14, "oxygen_bond_angstrom": 2.183, "share_of_its_oxygens_on_Si": 0.35, "share_of_its_oxygens_on_Hf": 0.75}, "Yb": {"effective_coordination_number": 4.89, "oxygen_bond_angstrom": 2.174, "share_of_its_oxygens_on_Si": 0.42, "share_of_its_oxygens_on_Hf": 0.63}}, "Si_O_Si_bridges": 39, "oxygens_on_one_Si": 18, "O_O_bonds": 0}, "structure_from_the_learned_potentials": {"cell_angstrom": [10.5, 10.5, 29.0], "elements": "O O O O O O Si O Si Si Si O O O O O Si Si Si O O O O O O Si Si Si O O O Si O O O O Si O O O O Si O O O O Si Si O O Si Si O O Si O O O O O Si Si Si Si O O O Si O O O Si O O Hf O O Hf O Hf O O O Hf O Hf O O O O Hf O Hf Hf Hf Hf O O O O O O Hf O O O Hf O Hf O O O O Hf O O Hf Hf O O O Hf O O Hf O Hf O O O Hf Hf O O O Hf Hf O O O O Hf O O O Yb O Lu O Lu O Lu Lu Yb O O O O O Yb O O Yb O", "tags": "10111001101101000101001001100010000101111001000010001111001111100101010121112212222122111221211121121122211112112222121221122112211122122111222111111111111111111111", "positions_angstrom": [[8.019, 2.737, 9.585], [5.072, 6.774, 6.361], [5.309, 6.438, 10.036], [7.457, 1.497, 12.469], [1.533, 8.195, 11.767], [7.881, 7.636, 6.024], [1.552, 8.604, 6.366], [7.581, 7.468, 10.708], [3.782, 6.074, 9.646], [4.148, 9.952, 6.199], [4.947, 6.861, 13.849], [0.965, 9.581, 9.66], [2.979, 3.093, 6.268], [4.634, 2.546, 12.052], [3.766, 5.393, 8.091], [9.77, 1.144, 8.456], [4.413, 2.364, 6.5], [7.55, 7.863, 12.266], [8.202, 1.289, 8.859], [3.235, 4.99, 10.66], [1.189, 4.68, 7.85], [5.832, 3.13, 6.192], [5.073, 7.307, 15.434], [2.469, 7.542, 7.231], [9.342, 5.638, 5.303], [1.605, 8.128, 10.148], [4.246, 0.988, 11.66], [9.357, 4.074, 5.749], [6.7, 7.83, 8.215], [0.802, 9.751, 7.23], [3.114, 7.606, 9.762], [0.252, 5.694, 8.711], [4.373, 0.968, 5.651], [9.897, 6.681, 7.711], [2.63, 5.498, 5.768], [7.44, 5.39, 9.062], [3.447, 0.871, 8.653], [8.007, 7.62, 16.114], [1.116, 7.901, 14.278], [5.552, 0.036, 11.57], [7.859, 4.467, 11.473], [7.42, 2.819, 6.472], [1.883, 1.278, 8.47], [2.626, 5.829, 15.889], [0.444, 3.66, 5.662], [4.423, 2.023, 8.088], [1.805, 4.212, 6.393], [0.62, 0.262, 8.469], [7.758, 9.487, 12.301], [3.784, 10.035, 7.791], [9.432, 7.019, 6.17], [6.34, 7.835, 6.638], [2.67, 3.093, 14.498], [9.859, 4.687, 9.615], [6.767, 6.788, 9.481], [3.506, 7.534, 13.46], [8.34, 2.939, 5.063], [7.462, 1.465, 7.405], [6.137, 7.557, 13.005], [3.596, 0.79, 10.219], [8.242, 6.189, 16.782], [8.315, 4.316, 9.942], [2.019, 0.391, 17.119], [3.541, 6.37, 6.816], [8.438, 3.956, 7.148], [7.657, 0.22, 9.932], [2.795, 9.296, 5.494], [7.144, 0.246, 11.494], [5.598, 9.187, 6.074], [8.674, 5.012, 15.825], [0.24, 7.899, 5.627], [1.948, 7.248, 12.999], [7.842, 3.072, 21.918], [6.526, 4.827, 19.835], [2.973, 6.595, 19.681], [1.266, 10.249, 18.43], [7.842, 10.073, 21.919], [4.004, 1.318, 22.416], [0.8, 2.641, 19.159], [1.338, 6.567, 23.511], [7.886, 1.32, 23.876], [10.37, 6.569, 22.117], [10.369, 3.069, 22.119], [5.412, 0.698, 17.304], [2.633, 4.818, 23.887], [1.339, 3.067, 23.511], [3.38, 1.06, 17.701], [8.884, 1.21, 20.207], [3.709, 1.519, 20.285], [7.886, 4.819, 23.874], [6.593, 3.066, 23.505], [3.813, 8.256, 20.376], [9.256, 4.818, 22.403], [10.351, 4.444, 18.79], [5.156, 4.75, 18.374], [5.895, 8.06, 17.115], [0.192, 1.317, 23.932], [4.427, 6.581, 18.227], [6.038, 2.983, 17.646], [5.446, 1.316, 23.937], [3.351, 3.769, 17.896], [0.155, 7.828, 16.496], [1.339, 10.066, 23.512], [0.192, 4.819, 23.933], [2.592, 6.571, 21.93], [4.598, 9.392, 17.94], [2.18, 3.968, 16.219], [6.44, 0.775, 19.164], [7.63, 3.371, 16.362], [10.368, 10.067, 22.12], [8.747, 7.292, 13.176], [0.432, 4.342, 16.917], [5.117, 10.067, 22.124], [6.592, 6.566, 23.505], [2.633, 1.321, 23.888], [5.445, 8.316, 23.936], [9.559, 8.198, 14.733], [9.256, 1.318, 22.404], [1.956, 7.642, 18.297], [2.591, 3.072, 21.928], [7.843, 6.571, 21.918], [7.763, 6.446, 19.861], [1.171, 1.576, 16.45], [2.634, 8.32, 23.885], [4.005, 8.317, 22.414], [6.871, 8.099, 19.026], [2.092, 7.686, 16.13], [5.446, 4.817, 23.936], [7.885, 8.319, 23.873], [8.42, 1.595, 16.304], [2.606, 3.153, 19.786], [7.826, 9.932, 19.754], [0.191, 8.316, 23.933], [5.117, 3.067, 22.124], [9.051, 9.93, 18.212], [6.593, 10.066, 23.506], [9.256, 8.317, 22.403], [3.205, 0.449, 12.743], [1.491, 5.13, 19.699], [4.962, 5.256, 13.462], [5.117, 6.566, 22.122], [4.004, 4.817, 22.415], [2.591, 10.073, 21.929], [9.118, 4.944, 20.344], [6.751, 5.777, 17.373], [3.213, 4.313, 12.603], [8.721, 3.234, 18.277], [7.392, 0.673, 14.622], [5.122, 1.084, 15.35], [10.402, 8.354, 18.509], [3.97, 4.75, 20.197], [6.511, 3.517, 12.656], [3.24, 10.082, 19.566], [9.878, 1.367, 17.9], [1.693, 5.688, 12.956], [9.147, 6.323, 18.193], [6.604, 9.824, 16.446], [6.956, 2.965, 14.612], [9.106, 8.195, 20.293], [7.337, 2.721, 19.817], [2.434, 9.798, 15.979], [9.155, 10.003, 14.656], [3.176, 1.037, 14.63], [0.786, 6.799, 9.73]]}, "structure_after_r2SCAN": {"cell_angstrom": [10.5, 10.5, 29.0], "elements": "O O O O O O Si O Si Si Si O O O O O Si Si Si O O O O O O Si Si Si O O O Si O O O O Si O O O O Si O O O O Si Si O O Si Si O O Si O O O O O Si Si Si Si O O O Si O O O Si O O Hf O O Hf O Hf O O O Hf O Hf O O O O Hf O Hf Hf Hf Hf O O O O O O Hf O O O Hf O Hf O O O O Hf O O Hf Hf O O O Hf O O Hf O Hf O O O Hf Hf O O O Hf Hf O O O O Hf O O O Yb O Lu O Lu O Lu Lu Yb O O O O O Yb O O Yb O", "tags": "10111001101101000101001001100010000101111001000010001111001111100101010121112212222122111221211121121122211112112222121221122112211122122111222111111111111111111111", "positions_angstrom": [[8.014, 2.739, 9.58], [5.072, 6.774, 6.361], [5.342, 6.431, 10.043], [7.502, 1.467, 12.481], [1.67, 8.18, 11.764], [7.881, 7.636, 6.024], [1.552, 8.604, 6.366], [7.623, 7.486, 10.705], [3.822, 6.065, 9.638], [4.148, 9.952, 6.199], [5.068, 6.786, 13.909], [0.996, 9.573, 9.66], [2.979, 3.093, 6.268], [4.722, 2.497, 12.071], [3.766, 5.393, 8.091], [9.77, 1.144, 8.456], [4.413, 2.364, 6.5], [7.626, 7.831, 12.278], [8.202, 1.289, 8.859], [3.297, 4.976, 10.664], [1.189, 4.68, 7.85], [5.832, 3.13, 6.192], [5.29, 7.226, 15.489], [2.469, 7.542, 7.231], [9.342, 5.638, 5.303], [1.652, 8.122, 10.133], [4.298, 0.955, 11.641], [9.357, 4.074, 5.749], [6.7, 7.83, 8.215], [0.802, 9.751, 7.23], [3.154, 7.59, 9.738], [0.252, 5.694, 8.711], [4.373, 0.968, 5.651], [9.897, 6.681, 7.711], [2.63, 5.498, 5.768], [7.468, 5.404, 9.056], [3.447, 0.871, 8.653], [8.223, 7.566, 16.138], [1.246, 7.886, 14.272], [5.601, 0.019, 11.468], [7.837, 4.449, 11.471], [7.42, 2.819, 6.472], [1.883, 1.278, 8.47], [2.824, 5.799, 15.905], [0.444, 3.66, 5.662], [4.423, 2.023, 8.088], [1.805, 4.212, 6.393], [0.62, 0.262, 8.469], [7.745, 9.467, 12.364], [3.784, 10.035, 7.791], [9.432, 7.019, 6.17], [6.34, 7.835, 6.638], [2.865, 3.071, 14.527], [9.868, 4.691, 9.642], [6.792, 6.799, 9.485], [3.622, 7.526, 13.598], [8.34, 2.939, 5.063], [7.462, 1.465, 7.405], [6.237, 7.447, 13.018], [3.578, 0.802, 10.229], [8.508, 6.137, 16.801], [8.318, 4.316, 9.939], [2.306, 0.289, 17.144], [3.541, 6.37, 6.816], [8.438, 3.956, 7.148], [7.743, 0.201, 9.956], [2.795, 9.296, 5.494], [7.191, 0.216, 11.496], [5.598, 9.187, 6.074], [8.942, 4.971, 15.829], [0.24, 7.899, 5.627], [2.092, 7.246, 12.996], [8.124, 2.975, 21.903], [6.819, 4.744, 19.848], [3.244, 6.504, 19.645], [1.557, 10.137, 18.447], [8.123, 9.976, 21.904], [4.285, 1.221, 22.4], [1.089, 2.553, 19.156], [1.62, 6.47, 23.496], [8.167, 1.223, 23.86], [10.652, 6.472, 22.102], [10.651, 2.972, 22.104], [5.682, 0.637, 17.308], [2.914, 4.721, 23.872], [1.62, 2.97, 23.496], [3.649, 0.989, 17.73], [9.168, 1.119, 20.217], [3.982, 1.419, 20.293], [8.167, 4.722, 23.859], [6.874, 2.97, 23.49], [4.052, 8.155, 20.374], [9.537, 4.721, 22.388], [10.648, 4.346, 18.806], [5.448, 4.671, 18.4], [6.162, 8.004, 17.127], [0.474, 1.22, 23.916], [4.712, 6.488, 18.248], [6.331, 2.919, 17.651], [5.728, 1.22, 23.921], [3.64, 3.707, 17.886], [0.363, 7.848, 16.487], [1.62, 9.97, 23.496], [0.473, 4.722, 23.918], [2.874, 6.474, 21.914], [4.895, 9.342, 17.999], [2.447, 3.947, 16.238], [6.758, 0.694, 19.138], [7.921, 3.324, 16.365], [10.65, 9.97, 22.105], [8.86, 7.296, 13.168], [0.696, 4.244, 16.937], [5.398, 9.97, 22.108], [6.874, 6.469, 23.489], [2.915, 1.224, 23.873], [5.727, 8.219, 23.921], [9.716, 8.151, 14.724], [9.537, 1.221, 22.388], [2.191, 7.525, 18.276], [2.872, 2.975, 21.913], [8.125, 6.474, 21.903], [8.055, 6.355, 19.847], [1.425, 1.434, 16.447], [2.915, 8.223, 23.87], [4.286, 8.22, 22.399], [7.16, 8.023, 19.038], [2.283, 7.655, 16.065], [5.727, 4.72, 23.921], [8.166, 8.222, 23.858], [8.661, 1.532, 16.292], [2.898, 3.06, 19.764], [8.126, 9.843, 19.745], [0.473, 8.219, 23.918], [5.398, 2.97, 22.108], [9.341, 9.859, 18.215], [6.874, 9.969, 23.49], [9.538, 8.22, 22.388], [3.324, 0.389, 12.777], [1.795, 5.011, 19.706], [5.008, 5.188, 13.504], [5.399, 6.47, 22.107], [4.285, 4.72, 22.4], [2.872, 9.976, 21.914], [9.405, 4.859, 20.337], [7.034, 5.713, 17.426], [3.272, 4.236, 12.568], [9.019, 3.153, 18.274], [7.6, 0.658, 14.614], [5.336, 1.048, 15.373], [10.663, 8.266, 18.486], [4.256, 4.651, 20.194], [6.594, 3.461, 12.712], [3.506, 9.984, 19.585], [10.159, 1.284, 17.872], [1.839, 5.687, 12.964], [9.438, 6.255, 18.193], [6.824, 9.764, 16.428], [7.176, 2.944, 14.643], [9.399, 8.113, 20.289], [7.641, 2.637, 19.799], [2.752, 9.702, 16.007], [9.298, 9.941, 14.603], [3.378, 1.015, 14.651], [0.804, 6.808, 9.724]]}, "run_times": ["melt and quench of 2 cells with the learned potential PET-MAD, 64 runs (164 atoms): 2,031 to 5,452 s each on 4 vCPUs (AMD EPYC, Intel Xeon).", "r²SCAN relaxation in VASP, 128 runs (164 atoms): 2,058 to 8,592 s each on 16 vCPUs (AMD EPYC, Intel Xeon).", "HSE06 single point in VASP, 4 runs (164 atoms): 1,301 to 2,022 s each on 16 vCPUs (AMD EPYC, Intel Xeon)."]}